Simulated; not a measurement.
{"formula": "BiInSn2S5", "space_group": "Cmc2_1", "property": "band gap under pressure", "method": {"name": "r²SCAN+rVV10, from cells of slightly less and more volume with the shape and atoms relaxed, at 0 K", "program": "dft", "known_error": "In our tests of r²SCAN on nine mostly stiff crystals without moments, the gap's dE/d ln V was on average 1.0 eV from the measured one and its dE/dP 7 meV per GPa, though a soft crystal's error per GPa can be many times that."}, "notes": ["Its molecules, chains or layers are only weakly bound to one another, so the modulus, and any slope per GPa, is rough.", "The slopes leave out spin–orbit coupling, which can change them.", "The remaining notes are on the crystal's structure and ground state.", "Without spin–orbit coupling, the gap in r²SCAN+rVV10 of a compound of Pb, Bi or Po can be far wider than the real one, as it is in PbTe and Bi₂Te₃.", "With spin–orbit coupling a gap in r²SCAN+rVV10 is usually too narrow, so it needn't be nearer the real one than the gap without."], "caution": "Some of these results are doubtful; see the notes after them.", "structure": {"cell": {"a": 3.944, "b": 17.639, "c": 12.888}, "sites": [["Bi", "4a", 0, 0.2023, 0], ["In", "4a", 0, 0.4598, 0.4087], ["Sn", "4a", 0, 0.1331, 0.292], ["Sn", "4a", 0, 0.1327, 0.646], ["S", "4a", 0, 0.0361, 0.0248], ["S", "4a", 0, 0.2875, 0.6574], ["S", "4a", 0, 0.3219, 0.3503], ["S", "4a", 0, 0.3567, 0.0042], ["S", "4a", 0, 0.4682, 0.749]], "relaxed_in": "r²SCAN+rVV10", "starting_structure": "a calculated one from the Alexandria database"}, "values": {"gap_slope_with_pressure_meV_per_GPa": -68.6, "gap_slope_with_log_volume_eV": 1.67, "least_direct_gap_slope_with_log_volume_eV": null, "hydrostatic_bulk_modulus_GPa": 24.4}, "ground_state": {"method": "r²SCAN+rVV10", "program": "dft", "energy_above_hull_meV_per_atom": 62, "band_gap_eV": 1.41, "band_gap_with_spin_orbit_eV": 1.0, "magnetic_order": "none"}, "notes_on_the_results": {"notes": ["With 2% less and more volume (steps of 0.02 in ln V), and the shape and atoms relaxed, the pressure changes by +0.53 and −0.45 GPa, which is a bulk modulus of 24.4 GPa. Each 1% of volume changes a by −0.02%, b by 0.29% and c by 0.72%.", "The r²SCAN+rVV10 gap changes by −35 meV when squeezed and by +32 meV when stretched, so dE/d ln V is 1.67 eV and dE/dP is −68.6 meV per GPa.", "The least direct gap changes by −58 meV when squeezed and by +47 meV when stretched. Those make no single slope. The squeezed side alone gives a dE/d ln V of 2.91 eV and the stretched side 2.33, and neither counts as a result.", "Its elastic constants didn't settle whether the structure is mechanically stable, and these results are for it with its symmetry kept."]}, "run_times": {"this_property": ["r²SCAN+rVV10 relaxation in a fixed cell, 6 runs (18 atoms, 120 k-points): from 26 s (3 steps) to 62 s (8 steps) on 16 vCPUs (AMD EPYC), summing to 4.5 min.", "r²SCAN+rVV10 single point with band energies, 3 runs (18 atoms, bands at 57 k-points): from 21 s (24 k-points) to 22 s (20 k-points) on 16 vCPUs (AMD EPYC), summing to 65 s.", "Together these used 89 vCPU-minutes."]}}